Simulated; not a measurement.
{"material": "I4/mmm MoSi₂(110) on P-3m1 NiTe₂(0001)", "family": "joints between two conductors", "design": {"substrate": "NiTe2", "film": "MoSi2", "fit": 1}, "method": "One abrupt interface between two stoichiometric slabs in vacuum, at 0 K, with the film strained to the substrate. Indices are on the axes of each space group's standard setting. Each crystal was relaxed beforehand in r²SCAN+rVV10 in VASP. The learned potential PET-MAD ranked its faces and endings, and with D3 chose the arrangement, and but for magnetic metals and some other magnets set the film's thinning and inner displacements and each slab's far face, which DFT holds as they are. r²SCAN+rVV10 in our DFT code (PAW, 480 eV, dipole correction) relaxed up to 6 Å on each side of the interface, and the same atoms of each slab alone, for up to three pairs of endings. The values are those of the pair with the highest work of separation less the cost of its two cuts, which is the potential's less what the bare slabs gain in DFT.", "check_against_measurements": {"summary": "The works were compared with published values for 30 pairs. The 6 pairs of solid elements, whose values rest on estimated surface energies, were 0.27 J/m² off (root mean square), but the 24 of a metal on a carbide, nitride or boride, mostly measured as liquid drops and then raised by 28% (the median by which the solid metals' calculated surface energies exceed their liquids' measured surface tensions), were 1.3 J/m² too high on average, and their differences hardly beat predicting none (1.15 against 1.26 J/m²). The work functions of 41 faces, nearly all of elements, were 0.31 eV off, and 0.11 eV too low on average. Works between other compounds, and the distance, are unchecked. About a fifth of the library was added after this comparison: most of its magnets, ordered alloys and semimetals, every crystal of over 24 atoms, and those with Pr, Nd or a noble gas.", "properties": {"work of separation": {"bar": "missed, with an error in a change of 1.18 J/m², against a bar of 0.45 and 1.44 for predicting no change", "least_change_taken_as_resolved": "1.45 J/m²"}, "contact potential": {"bar": "missed, with an error in a change of 0.41 eV, against a bar of 0.30 and 0.82 for predicting no change", "least_change_taken_as_resolved": "0.45 eV"}}}, "warnings": ["Nothing tests how far the two crystals would react in time, or whether this interface could be grown. Other faces, endings or oxygen contents can give very different values."], "substrate": {"formula": "NiTe2", "space_group": "P-3m1", "lattice_lengths_A": [3.849, 3.849, 5.288], "face": "(0001)", "cells_in_the_ending": 1, "outer_planes_before_relaxing": "Te, Ni at 1.3 Å, Te at 2.6 Å", "on_the_relaxed_bare_face": "each element's outermost atom lies at a depth of 0.0 Å for Te and 1.3 Å for Ni", "bare_work_function_eV": 4.69}, "film": {"formula": "MoSi2", "space_group": "I4/mmm", "lattice_lengths_A": [3.198, 3.198, 7.817], "face": "(110)", "cells_in_the_ending": 1, "outer_planes_before_relaxing": "MoSi₂, MoSi₂ at 2.3 Å", "on_the_relaxed_bare_face": "each element's outermost atom lies at a depth of 0.0 Å for Si and 0.1 Å for Mo", "note": "The lattice lengths are the unstrained crystal's, and the bare levels the strained film's.", "bare_work_function_eV": 4.13}, "fit": "3 cells of MoSi₂(110) on 4 of NiTe₂(0001), with [3-3-1] along [11-20], in 51.3 Å² and 90 atoms; the film is strained by −1.5% and −1.7% in the plane and +0.5% along its normal", "values": {"work_of_separation_J_per_m2": 1.33, "shortest_distance_across_A": 2.72, "contact_potential_eV": -0.55}, "standard_errors": {}, "definitions": {"work_of_separation_J_per_m2": "The energy to part the interface into two relaxed slabs, with the film still strained.", "shortest_distance_across_A": "The shortest distance between an atom of the substrate and one of the film.", "contact_potential_eV": "The film's work function less the substrate's, on the bare faces that join."}, "search": ["the learned potential PET-MAD, with D3's dispersion, relaxed 32 placings, and has a work of separation of 1.57 J/m² for this one", "NiTe₂ ends, before relaxing and in one cell of its face, in Te, Ni at 1.3 Å, Te at 2.6 Å", "MoSi₂ ends, before relaxing and in one cell of its face, in MoSi₂, MoSi₂ at 2.3 Å"], "other_endings": [], "bonding": "shortest distance across 2.72 Å (Si–Te, the film's atom first); contacts within 1.17 times their covalent radii and 0.7 Å of both atoms' shortest: Si–Te 3.9 per nm² at 2.72 Å, Mo–Te 7.8 per nm² at 2.80–3.22 Å", "structure": {"cell_A": [[7.698, 0.0, 0.0], [-3.849, 6.667, 0.0], [0.0, 0.0, 40.32]], "symbols": "Te Ni Te Te Ni Te Te Ni Te Te Ni Te Te Ni Te Te Ni Te Te Ni Te Te Ni Te Te Ni Te Te Ni Te Te Ni Te Te Ni Te Mo Si Si Mo Si Si Mo Si Si Mo Si Si Mo Si Si Mo Si Si Mo Si Si Mo Si Si Mo Si Si Mo Si Si Mo Si Si Mo Si Si Mo Si Si Mo Si Si Mo Si Si Mo Si Si Mo Si Si Mo Si Si", "substrate_atoms": 36, "positions_from_the_learned_potential_A": [[1.92, 1.11, 6.57], [3.85, 6.66, 7.9], [-0.0, 2.22, 9.18], [1.92, 1.11, 11.91], [0.0, 0.0, 13.21], [-0.0, 2.22, 14.52], [1.94, 1.12, 17.25], [0.05, 0.03, 18.46], [-0.04, 2.37, 19.85], [-0.0, 4.44, 6.57], [5.77, 3.33, 7.9], [-1.93, 5.55, 9.18], [-0.0, 4.44, 11.91], [-1.92, 3.33, 13.21], [-1.92, 5.56, 14.52], [-0.01, 4.44, 17.18], [5.7, 3.29, 18.49], [-1.86, 5.44, 19.82], [5.77, 1.11, 6.57], [0.0, 6.66, 7.9], [3.85, 2.22, 9.18], [5.77, 1.11, 11.91], [3.85, 0.0, 13.21], [3.85, 2.22, 14.52], [5.77, 1.11, 17.19], [0.04, 6.61, 18.54], [3.64, 2.09, 19.88], [3.85, 4.44, 6.57], [1.93, 3.33, 7.9], [1.92, 5.55, 9.18], [3.85, 4.44, 11.91], [1.92, 3.33, 13.21], [1.92, 5.56, 14.52], [3.83, 4.43, 17.18], [1.9, 3.39, 18.54], [2.09, 5.66, 19.85], [4.72, 4.95, 33.66], [3.42, 2.71, 33.75], [2.16, 0.52, 33.75], [-1.06, 3.84, 31.46], [-2.35, 6.06, 31.5], [4.07, 3.85, 31.5], [4.71, 4.95, 29.22], [3.43, 2.72, 29.22], [2.15, 0.52, 29.22], [-1.06, 3.84, 26.96], [-2.35, 6.06, 26.98], [4.07, 3.85, 26.97], [4.72, 4.96, 24.72], [3.43, 2.73, 24.7], [2.16, 0.51, 24.72], [-1.05, 3.85, 22.44], [-2.37, 6.1, 22.45], [4.09, 3.87, 22.46], [0.87, 2.73, 33.66], [7.27, 0.49, 33.75], [2.16, 4.97, 33.75], [2.79, 1.62, 31.46], [1.5, 3.84, 31.5], [0.22, 1.62, 31.5], [0.86, 2.73, 29.22], [7.27, 0.5, 29.22], [2.15, 4.96, 29.22], [2.79, 1.62, 26.97], [1.5, 3.83, 26.97], [0.23, 1.63, 26.98], [0.86, 2.72, 24.72], [7.27, 0.5, 24.72], [2.15, 4.96, 24.7], [2.82, 1.64, 22.51], [1.51, 3.82, 22.48], [0.25, 1.58, 22.46], [4.72, 0.51, 33.66], [-0.43, 4.94, 33.75], [6.01, 2.75, 33.75], [2.79, 6.06, 31.46], [5.35, 1.61, 31.5], [0.22, 6.07, 31.5], [4.71, 0.51, 29.22], [-0.42, 4.94, 29.22], [6.0, 2.74, 29.22], [2.78, 6.06, 26.97], [5.35, 1.62, 26.97], [0.22, 6.07, 26.97], [4.71, 0.51, 24.73], [-0.42, 4.94, 24.68], [6.0, 2.75, 24.68], [2.76, 6.04, 22.51], [5.37, 1.6, 22.47], [0.22, 6.09, 22.48]], "relaxed_positions_A": [[1.92, 1.11, 6.57], [3.85, 6.66, 7.9], [-0.0, 2.22, 9.18], [1.92, 1.11, 11.91], [0.0, 0.0, 13.21], [0.0, 2.22, 14.52], [1.93, 1.11, 17.22], [0.04, 0.01, 18.44], [-0.07, 2.41, 19.86], [-0.0, 4.44, 6.57], [5.77, 3.33, 7.9], [-1.93, 5.55, 9.18], [0.0, 4.44, 11.91], [-1.92, 3.33, 13.21], [-1.92, 5.56, 14.52], [-0.04, 4.42, 17.15], [5.66, 3.28, 18.46], [-1.86, 5.46, 19.79], [5.77, 1.11, 6.57], [0.0, 6.66, 7.9], [3.85, 2.22, 9.18], [5.77, 1.11, 11.91], [3.85, 0.0, 13.21], [3.85, 2.22, 14.52], [5.77, 1.09, 17.17], [0.02, 6.61, 18.5], [3.63, 2.11, 19.84], [3.85, 4.44, 6.57], [1.93, 3.33, 7.9], [1.92, 5.55, 9.18], [3.85, 4.44, 11.91], [1.92, 3.33, 13.21], [1.92, 5.56, 14.52], [3.8, 4.42, 17.13], [1.88, 3.38, 18.51], [2.07, 5.65, 19.82], [4.73, 4.95, 33.69], [3.44, 2.72, 33.78], [2.17, 0.53, 33.78], [-1.05, 3.84, 31.5], [-2.33, 6.06, 31.53], [4.09, 3.85, 31.54], [4.72, 4.95, 29.26], [3.44, 2.72, 29.26], [2.16, 0.52, 29.26], [-1.05, 3.84, 26.99], [-2.34, 6.06, 26.99], [4.09, 3.85, 26.98], [4.73, 4.96, 24.72], [3.44, 2.73, 24.7], [2.16, 0.51, 24.71], [-1.02, 3.85, 22.44], [-2.37, 6.08, 22.39], [4.1, 3.86, 22.46], [0.88, 2.73, 33.69], [7.28, 0.49, 33.78], [2.17, 4.97, 33.78], [2.8, 1.62, 31.5], [1.52, 3.84, 31.53], [0.24, 1.63, 31.54], [0.87, 2.73, 29.26], [7.29, 0.5, 29.26], [2.16, 4.96, 29.26], [2.8, 1.62, 26.99], [1.51, 3.83, 26.99], [0.24, 1.63, 26.99], [0.87, 2.72, 24.72], [7.28, 0.5, 24.71], [2.16, 4.96, 24.71], [2.83, 1.63, 22.49], [1.52, 3.83, 22.48], [0.26, 1.59, 22.42], [4.73, 0.51, 33.69], [-0.41, 4.94, 33.78], [6.02, 2.75, 33.78], [2.8, 6.06, 31.5], [5.36, 1.62, 31.53], [0.24, 6.07, 31.54], [4.72, 0.51, 29.26], [-0.41, 4.94, 29.26], [6.01, 2.74, 29.26], [2.8, 6.06, 26.99], [5.36, 1.62, 26.99], [0.24, 6.07, 26.99], [4.72, 0.51, 24.74], [-0.41, 4.93, 24.69], [6.02, 2.75, 24.69], [2.76, 6.04, 22.51], [5.38, 1.6, 22.49], [0.22, 6.08, 22.5]], "largest_force_eV_per_A": 0.026}, "run_times": ["structure search with the learned potential PET-MAD and D3 (90 atoms): 116 s on 16 vCPUs (AMD EPYC).", "r²SCAN+rVV10 relaxation of a slab in our DFT code, 3 runs (36 to 90 atoms): 89 to 471 s each on 16 vCPUs (Intel Xeon).", "r²SCAN+rVV10 single point of a slab in our DFT code, 3 runs (36 to 90 atoms): 85 to 411 s each on 16 vCPUs (Intel Xeon)."]}